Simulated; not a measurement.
{"title": "Selective deposition: binding and first reactions of Co(CO)₃(NO) [tricarbonyl(nitrosyl)cobalt] on amorphous SiO₂ with 4.1 OH per nm²", "notation": "A star marks what is bound to the surface. CO is carbonyl and NO is nitrosyl.", "series": [{"series": "Selective deposition: Co(CO)₃(NO) [tricarbonyl(nitrosyl)cobalt] on each surface", "what_changes": "the surface"}, {"series": "Selective deposition: each precursor on amorphous SiO₂ with 4.1 OH per nm²", "what_changes": "the precursor"}], "method": {"slab": "The slab was cut from a glass that the learned potential PET-MAD-S 1.6 quenched from the melt, and that r²SCAN+rVV10 relaxed to zero stress. Its lower part is held, and the cut bonds there are capped with H or OH. That potential chose which silanols to condense, and annealed the top, and r²SCAN+rVV10 then chose among several forms. For this record DFT relaxed all but the 34 held atoms of the slab's 101 (Si₂₉H₁₂O₆₀), in a periodic cell of 12.05 by 12.04 Å at 91° (1.45 nm²) that is 30 Å high.", "dft": "Plane-wave PAW DFT in our DFT code, with a cutoff of 540 eV (around which the plane waves fade out), the Γ point alone, Gaussian smearing of 0.01 eV and a dipole correction. Each gas is one molecule in a box, at the same cutoff. Structures were converged on r²SCAN+rVV10's own forces, to 0.03 eV/Å unless a doubt says otherwise, by our optimiser, in which a learned potential only chooses the next point. Each energy is then a single point with a search for lower electronic states, magnetic ones included. The values in HSE06-D3(BJ), optB88-vdW, rev-vdW-DF2 and ωB97M-V are such single points on r²SCAN+rVV10's structures, and not those methods' own minima or saddles.", "search_for_poses": "Poses of the whole molecule were proposed by the learned potential PET-MAD-S 1.6.0 and another learned potential, from 240 starts and by brief heating. DFT relaxed 7 of the lowest. The bound state is the lowest that stayed whole, of those and of the reactions' own starts, and a lower one may exist.", "search_for_reactions": "The sorts of reaction were chosen by rule, from the molecule's groups and the face's sites. Each was searched with the potential PET-MAD (PET-MAD-S 1.6, learned from r²SCAN without spin), with D3(BJ) added, from many docked starts at a few sites of each kind and from the lowest poses, by climbing from half-made bonds and by driving them. A second search with a learned potential proposed further paths. DFT followed the likeliest paths of the likeliest sorts, going by their tops and by how firmly their products are held. A product is its own path's, and a lower one may lie at another site. A saddle has a negative curvature in DFT, and was followed down on both sides. No barrier was searched for between the gas, the bound state and a path's own start. A lower path, or another reaction altogether, may exist.", "warnings": "The optimiser's points go through the program's interface for dynamics, which can warn of a trajectory's energy whenever the search jumps to an unrelated structure. A real change of electronic state at a given structure shows against its single point, and is then listed as a doubt.", "states": "All of these are r²SCAN+rVV10's, unless a key names another method. An atom's number is its place in the cell, and a bonded neighbour is any atom within about 1.3 times the sum of the covalent radii, which at a saddle can be a mere contact. Energies count from the surface before the step, with any arriving gas far away. An imaginary wavenumber is from DFT's curvature along a direction that the optimiser's model gave, so its size is a lower limit. Atoms' moments are Hirshfeld's. A slab's gap and edges are those of the whole thin slab at its k-points, surface states and underside included, so they aren't the material's own. Where a molecule has no bound empty level, its LUMO is a state of its box. The dipole is the whole cell's, and is positive where its positive end is on top. Lists of vibrations hold the other atoms still, and so can give a smaller imaginary one. Positions are those of the molecule and the atoms that hold it, with the vacuum along +z."}, "known_errors": ["This method's transition states missed our check against measurements: r²SCAN+rVV10 put 18 of 19, mostly of small molecules on silicon and metals, lower against the gas than experiments do, and was off by 0.38 eV on average (76% of their mean size, or 3.7 decades in a rate at 250 °C), and rev-vdW-DF2 by 0.30 eV (59%). A second check judged r²SCAN+rVV10's mean errors by pass marks that we fixed beforehand. Its measurements are mostly of small molecules, and its desorptions mostly of weakly bound ones, near 200 K. The 55 free-energy barriers to desorption from metals were 22% off, mostly too high, which passes, but is no better than guessing one value for all (rev-vdW-DF2 was 30% off, mostly too low, and misses). Without Au and Ag r²SCAN+rVV10's error is 32%, which would miss. The 31 on bare oxides and graphite were 18% off, which passes (rev-vdW-DF2 was 29% off, and misses). The 20 prefactors of desorption were 1.5 decades off, mostly too high, which only just passes, but is no better than guessing one value for all. The 16 free-energy barriers to a first reaction on metals were 26% off, mostly too low, which misses (rev-vdW-DF2 was 26% off, mostly too low, and misses). The 14 free-energy barriers to a layer's decomposition on metals were 51% off, mostly too high, which misses, and is no better than guessing one value for all (rev-vdW-DF2 was 50% off, and misses). The worst was four times too high, in a perfect layer that left its fragments no free site, and 3 more layers gave no value. The 10 chances that a precursor reacts at a collision were 4.2 decades off, too high in 8, which misses, and is no better than guessing one value for all (rev-vdW-DF2 was 4.0 decades off, too high in 8, and misses). About half of those references are our estimates from the dose that saturates a face, whereas the calculation is for its best site. The 12 chances that H₂ or CH₄ reacts at a collision with a metal were 1.6 decades off, too high in 12, which passes (rev-vdW-DF2 was 1.0 decades off, too high in 10, and passes). The 43 full layers' densities were 27% off, which misses. On metals the outcome was right for 42 of 43 molecules that react on heating, and 18 of 27 that leave whole, which misses. Another 5 of its slowest cases hadn't ended. No rate was checked for a precursor of Mo, Ru or Hf, on a native oxide, or for any precursor on a layer.", "In r²SCAN+rVV10, 39 bound states moved by 0.02 eV on average (1% of the binding), and by 0.2 eV at most. The tops of 34 fastest reactions moved by 0.11 eV (11% of the barrier): four were lower by 0.1 to 0.5 eV, and three were higher, the worst by 0.8 and 1.2 eV. Once a slower reaction's top fell by 0.5 eV, which made it the fastest. Both searches share their potentials and their rules for sites, so they can miss the same path.", "Four cases with cobalt's spin, three of them on its oxide, were repeated in VASP as r²SCAN+rVV10 single points. Of their 14 energies, 12 agree within 0.03 eV (by 1% of their mean size, on average). The other two are 0.4 and 1.1 eV higher in VASP (32% and 24%), which kept another spin in the first, and probably another electronic state in the second. Two repeats on the metal didn't finish.", "Outside the rates, energies are electronic ones, extrapolated to no smearing, with no zero-point, thermal or entropy terms and no spin–orbit coupling. They hold for this slab and coverage, and the slab's size wasn't varied for this case.", "The face is one ideal slab, without steps, defects or impurities other than any that its description names, and it carries one such molecule in each cell.", "These are calculated steps on ideal slabs, and no forecast of whether or where a film grows, even where the methods agree. A rule that we built on such steps called 22 of 50 published cases of selective deposition rightly (44%), where always saying “no selectivity” gets 25.", "The SiO₂ slab isn't in its lowest form. The values here count from the slab as it was prepared, unless they say otherwise."], "doubts": ["This is one patch of 1.5 nm² of one glass, whose sites differ from each other and from other patches'. It has strained small rings, and hollows about 5 Å deep."], "binding": {"value": {"quantity": "adsorption energy, which is negative where it binds. With its sign turned it's the barrier to desorption, if none lies in the way of adsorption", "eV": {"r²SCAN+rVV10": -0.7, "HSE06-D3(BJ)": -0.76, "optB88-vdW": -0.87, "rev-vdW-DF2": -0.58, "ωB97M-V": -0.69}, "agreement": "The slab's 5 methods with dispersion agree on the sign, and span 0.29 eV, or 41% of r²SCAN+rVV10's value."}, "relaxed_poses_above_the_lowest_in_r²SCAN+rVV10_eV": "0.00, 0.00, 0.05, 0.09, 0.09, 0.09, 0.16. These are the relaxations' own energies, before any search for a lower magnetic state.", "held_by": "1 hydrogen bond between its O and the face's H", "shortest_distances_Å": {"its O to the face's H": 1.9}, "states": {"the surface alone": {"bonded_neighbours_Å": {"O100": "H101 0.96, Si79 1.63", "H101": "O100 0.96"}, "bader_charges_e": {"O100": -1.44, "H101": 0.62}, "gap_eV": {"r²SCAN+rVV10": 6.22, "HSE06-D3(BJ)": 7.34}, "band_edges_from_the_vacuum_eV": {"r²SCAN+rVV10": {"highest_filled": -8.15, "lowest_empty": -1.93}, "HSE06-D3(BJ)": {"highest_filled": -9.09, "lowest_empty": -1.75}}, "dipole_e_Å": -0.49}, "the free molecule": {"bonded_neighbours_Å": {"Co102": "N109 1.64, C103 1.78, C107 1.78, C105 1.78", "O108": "C107 1.14"}, "bader_charges_e": {"Co102": 0.78, "O108": -1.18}, "homo_lumo_gap_eV": {"r²SCAN+rVV10": 3.35, "HSE06-D3(BJ)": 4.33}}, "the bound molecule": {"bonded_neighbours_Å": {"O100": "H101 0.96, Si79 1.63", "H101": "O100 0.96", "Co102": "N109 1.64, C107 1.75, C105 1.79, C103 1.80", "O108": "C107 1.15"}, "bader_charges_e": {"O100": -1.47, "H101": 0.64, "Co102": 0.79, "O108": -1.23, "sum over the atoms from the gas": 0.01}, "gap_eV": {"r²SCAN+rVV10": 3.23, "HSE06-D3(BJ)": 4.17}, "dipole_e_Å": -0.58}}, "vibrations": {"method": "r²SCAN+rVV10, harmonic, with imaginary wavenumbers written as negative", "moving_atoms": "C3HCoNO4", "zero_point_energy_less_the_reactants_eV": 0.03, "wavenumbers_per_cm": [3628, 2143, 2092, 2007, 1900, 918, 670, 620, 618, 556, 537, 522, 516, 493, 447, 430, 348, 326, 322, 128, 124, 105, 95, 78, 73, 59, 44, 34, 32, 10]}, "positions_Å": "Si79 -0.88 6.64 14.83; O100 -0.98 5.37 15.85; H101 -0.23 4.76 15.92; Co102 4.05 4.59 15.57; C103 4.77 3.81 17.03; O104 5.14 3.34 18.00; C105 4.02 6.30 16.09; O106 3.97 7.40 16.38; C107 2.40 4.03 15.73; O108 1.31 3.66 15.82; N109 4.63 4.43 14.04; O110 4.89 4.40 12.93"}, "notes_on_the_binding": ["In HSE06-D3(BJ) the atoms' moments differ much from r²SCAN+rVV10's in the free molecule and the bound molecule.", "In ωB97M-V the atoms' moments differ much from r²SCAN+rVV10's in the free molecule and the bound molecule."], "reactions": [{"sort": "loss of its CO to the gas", "equation": "Co(CO)₃(NO) → Co(CO)₂(NO)* + CO", "reacting_bonds": {"where_the_path's_search_began": "at an OH bonded to one Si", "bonds_to_form": ["Co102–O98"], "bonds_to_break": ["Co102–C107"]}, "outcome": "One saddle was found on the path.", "values": [{"quantity": "barrier, from the bound molecule to the highest saddle", "eV": {"r²SCAN+rVV10": 1.59, "HSE06-D3(BJ)": 1.38, "optB88-vdW": 1.44, "rev-vdW-DF2": 1.5, "ωB97M-V": 1.09}, "agreement": "The slab's 5 methods with dispersion span 0.50 eV, or 31% of r²SCAN+rVV10's value."}, {"quantity": "energy of the highest saddle, from the reactants apart", "eV": {"r²SCAN+rVV10": 0.89, "HSE06-D3(BJ)": 0.62, "optB88-vdW": 0.57, "rev-vdW-DF2": 0.92, "ωB97M-V": 0.4}, "agreement": "The slab's 5 methods with dispersion agree on the sign, and span 0.52 eV, or 58% of r²SCAN+rVV10's value."}, {"quantity": "reaction energy with all the products on the surface, from the reactants apart", "eV": {"r²SCAN+rVV10": 0.78, "HSE06-D3(BJ)": 0.53, "optB88-vdW": 0.52, "rev-vdW-DF2": 0.82, "ωB97M-V": 0.35}, "agreement": "The slab's 5 methods with dispersion agree on the sign, and span 0.47 eV, or 60% of r²SCAN+rVV10's value."}, {"quantity": "reaction energy with the by-product in the gas, from the reactants apart", "eV": {"r²SCAN+rVV10": 0.9, "HSE06-D3(BJ)": 0.65, "optB88-vdW": 0.66, "rev-vdW-DF2": 0.9, "ωB97M-V": 0.47}, "agreement": "The slab's 5 methods with dispersion agree on the sign, and span 0.43 eV, or 48% of r²SCAN+rVV10's value."}, {"quantity": "desorption energy of the by-product, which includes the surface's relaxation afterwards, with no barrier searched for", "eV": {"r²SCAN+rVV10": 0.12, "HSE06-D3(BJ)": 0.12, "optB88-vdW": 0.14, "rev-vdW-DF2": 0.09, "ωB97M-V": 0.12}, "agreement": "The slab's 5 methods with dispersion agree on the sign, and span 0.05 eV, or 42% of r²SCAN+rVV10's value."}], "notes": ["In HSE06-D3(BJ) the atoms' moments differ much from r²SCAN+rVV10's in the arriving gas, the path's start, the saddle, the path's end and the surface after the step.", "In ωB97M-V the atoms' moments differ much from r²SCAN+rVV10's in the arriving gas, the path's start, the saddle, the path's end and the surface after the step."], "states": [{"state": "the path's start", "is": "a minimum", "energy_eV": -0.59, "lengths_Å": {"Co102–O98": 3.83, "Co102–C107": 1.79}, "bonded_neighbours_Å": {"O98": "H99 0.98, Si74 1.60", "Co102": "N109 1.62, C107 1.79, C103 1.79, C105 1.79", "C107": "O108 1.14, Co102 1.79"}, "bader_charges_e": {"O98": -1.49, "Co102": 0.81, "C107": 1.05, "sum over the atoms from the gas": 0.0}, "gap_eV": {"r²SCAN+rVV10": 3.21, "HSE06-D3(BJ)": 4.36}, "dipole_e_Å": -0.42}, {"state": "the saddle", "is": "a saddle", "energy_eV": 0.89, "lengths_Å": {"Co102–O98": 2.42, "Co102–C107": 2.87}, "angles_deg": {"C107–Co102–O98": 70}, "imaginary_wavenumber_per_cm": 53, "bonded_neighbours_Å": {"O98": "H99 0.98, Si74 1.63", "Co102": "N109 1.63, C103 1.76, C105 1.76", "C107": "O108 1.13"}, "bader_charges_e": {"O98": -1.47, "Co102": 0.83, "C107": 1.18}, "gap_eV": {"r²SCAN+rVV10": 2.47, "HSE06-D3(BJ)": 3.43}, "dipole_e_Å": -0.58}, {"state": "the path's end", "is": "a minimum", "energy_eV": 0.78, "lengths_Å": {"Co102–O98": 2.14, "Co102–C107": 3.86}, "bonded_neighbours_Å": {"O98": "H99 0.99, Si74 1.63, Co102 2.14", "Co102": "N109 1.63, C103 1.75, C105 1.76, O98 2.14", "C107": "O108 1.13"}, "bader_charges_e": {"O98": -1.46, "Co102": 0.82, "C107": 1.2}, "gap_eV": {"r²SCAN+rVV10": 2.47, "HSE06-D3(BJ)": 3.51}, "dipole_e_Å": -0.71}, {"state": "the surface after the step", "is": "a minimum", "lengths_Å": {"Co102–O98": 2.15}, "bonded_neighbours_Å": {"O98": "H99 0.99, Si74 1.63, Co102 2.15", "Co102": "N109 1.63, C103 1.75, C105 1.76, O98 2.15"}, "bader_charges_e": {"O98": -1.47, "Co102": 0.81}, "gap_eV": {"r²SCAN+rVV10": 2.47, "HSE06-D3(BJ)": 3.53}, "band_edges_from_the_vacuum_eV": {"r²SCAN+rVV10": {"highest_filled": -5.58, "lowest_empty": -3.11}, "HSE06-D3(BJ)": {"highest_filled": -6.05, "lowest_empty": -2.52}}, "dipole_e_Å": -0.73}, {"state": "the leaving gas", "is": "a molecule of CO", "bonded_neighbours_Å": {"C107": "O108 1.13"}, "bader_charges_e": {"C107": 1.21}, "homo_lumo_gap_eV": {"r²SCAN+rVV10": 7.82, "HSE06-D3(BJ)": 9.19}}], "vibrations_at_its_top": {"method": "r²SCAN+rVV10, harmonic, with imaginary wavenumbers written as negative", "moving_atoms": "C3HCoNO5", "zero_point_energy_less_the_reactants_eV": -0.06, "wavenumbers_per_cm": [3447, 2173, 2080, 2015, 1748, 1033, 806, 740, 707, 583, 566, 524, 521, 506, 365, 359, 311, 296, 251, 203, 139, 127, 104, 95, 84, 82, 67, 62, 47, 39, 34, 29, -70]}, "positions_Å": {"the saddle": "Si74 7.31 1.92 14.85; O98 6.84 2.88 16.08; H99 7.33 3.73 16.11; Co102 4.58 3.70 15.82; C103 3.81 2.12 15.86; O104 3.08 1.23 15.80; C105 4.78 4.16 14.13; O106 4.69 4.46 13.03; C107 6.04 5.34 17.67; O108 5.78 6.20 18.35; N109 3.47 4.71 16.47; O110 2.39 5.16 16.47", "the surface after the step": "Si74 7.34 1.88 14.84; O98 7.04 2.86 16.10; H99 7.53 3.72 16.02; Co102 5.04 3.63 16.29; C103 3.90 2.35 15.91; O104 3.01 1.65 15.69; C105 4.91 4.69 14.89; O106 4.67 5.41 14.02; N109 4.73 4.36 17.71; O110 4.24 4.95 18.58"}}], "rates": {"about": "Rates are by transition-state theory, from each named method's energies on r²SCAN+rVV10's structures, with a value for each temperature. The spread is the range of the methods' logarithms. rev-vdW-DF2 and optB88-vdW are close kin, so their agreement shows little. Gases are ideal, with their translation, rigid rotation, symmetry number and spin. Calculated vibrations are r²SCAN+rVV10's harmonic ones, of the whole molecule and of the surface's light atoms that it engages. A small imaginary one counts as real, and any under 50 cm⁻¹ is raised to that. Every site is taken to cover 0.2 nm², to match the calculated one, to ignore its neighbours and to trap each molecule that strikes it while it's empty. Desorption follows from that by detailed balance. “At once” marks a constant over kT/h, about 10¹³ s⁻¹, where this theory fails and no spread is given. A reaction's rate is how fast an unreacted site is converted for good, if that were its only reaction. A product can fall back until its by-product leaves, or until a further step uses it up, which is assumed to take a second. Only the time that a site spends unreacted is counted, so a rate can exceed that step's. The rate includes the wait for a molecule, so it can't exceed the collisions, and methods that all reach that limit may still differ on the barrier. Tunnelling, other conformers and a weakly bound molecule's free gliding are left out, so the spread isn't the whole error. These are single steps on an ideal face, and not rates of growth.", "celsius": [150, 250, 350, 450], "gas_pressure_Pa": 10, "log10_collisions_with_a_site_per_second": [4.3, 4.2, 4.2, 4.2], "the_whole_molecule": {"vibrations": "calculated", "entropy_of_adsorption_J_per_mol_K_at_250_C_and_1_bar": -183, "desorption": {"log10_prefactor_per_second_at_250_C": 17.6, "arrhenius_activation_energy_eV_at_250_C": {"r²SCAN+rVV10": 0.59, "optB88-vdW": 0.75, "HSE06-D3(BJ)": 0.65, "ωB97M-V": 0.58}, "log10_rate_constant_per_second": {"r²SCAN+rVV10": [10.5, 11.9, 12.8, "at once"], "rev-vdW-DF2": [12.0, "at once", "at once", "at once"], "optB88-vdW": [8.6, 10.3, 11.5, 12.3], "HSE06-D3(BJ)": [9.9, 11.4, 12.4, 13.0], "ωB97M-V": [10.6, 12.0, 12.9, "at once"], "spread": [3.4, null, null, null]}}, "log10_share_of_sites_taken_if_it_did_not_react": {"r²SCAN+rVV10": [-6.2, -7.7, -8.6, -9.3], "rev-vdW-DF2": [-7.7, -8.8, -9.6, -10.1], "optB88-vdW": [-4.3, -6.1, -7.3, -8.1], "HSE06-D3(BJ)": [-5.6, -7.1, -8.1, -8.9], "ωB97M-V": [-6.4, -7.8, -8.7, -9.3], "spread": [3.4, 2.7, 2.3, 2.0]}}, "reactions": [{"equation": "Co(CO)₃(NO) → Co(CO)₂(NO)* + CO", "vibrations": "calculated", "over_its_transition_state_from_the_bound_molecule": {"log10_prefactor_per_second_at_250_C": 14.4, "arrhenius_activation_energy_eV_at_250_C": {"r²SCAN+rVV10": 1.56, "rev-vdW-DF2": 1.47, "optB88-vdW": 1.41, "HSE06-D3(BJ)": 1.35, "ωB97M-V": 1.07}, "log10_rate_constant_per_second": {"r²SCAN+rVV10": [-4.2, -0.7, 1.8, 3.5], "rev-vdW-DF2": [-3.1, 0.2, 2.5, 4.1], "optB88-vdW": [-2.3, 0.8, 3.0, 4.6], "HSE06-D3(BJ)": [-1.7, 1.4, 3.5, 5.0], "ωB97M-V": [1.7, 4.1, 5.8, 7.0], "spread": [5.9, 4.8, 4.0, 3.5]}}, "log10_reverse_rate_constant_per_second": {"r²SCAN+rVV10": [10.2, 10.5, 10.6, 10.8], "rev-vdW-DF2": [10.3, 10.5, 10.7, 10.8], "optB88-vdW": [11.0, 11.1, 11.2, 11.2], "HSE06-D3(BJ)": [10.5, 10.7, 10.8, 10.9], "ωB97M-V": [11.0, 11.1, 11.1, 11.2], "spread": [0.8, 0.6, 0.6, 0.4]}, "desorption_of_its_by_product": "at once", "log10_chance_that_a_colliding_molecule_reacts_before_it_leaves": {"r²SCAN+rVV10": [-14.7, -12.6, -11.0, -9.9], "rev-vdW-DF2": [-15.1, -12.9, -11.3, -10.1], "optB88-vdW": [-10.9, -9.5, -8.5, -7.7], "HSE06-D3(BJ)": [-11.5, -10.0, -8.9, -8.0], "ωB97M-V": [-8.9, -7.9, -7.1, -6.5], "spread": [6.2, 5.0, 4.2, 3.6]}, "log10_rate_per_site_per_second": {"r²SCAN+rVV10": [-10.4, -8.3, -6.8, -5.7], "rev-vdW-DF2": [-10.8, -8.6, -7.1, -6.0], "optB88-vdW": [-6.6, -5.2, -4.3, -3.5], "HSE06-D3(BJ)": [-7.2, -5.7, -4.7, -3.9], "ωB97M-V": [-4.7, -3.6, -2.9, -2.3], "spread": [6.1, 5.0, 4.2, 3.7]}}]}, "run_times": ["placing of the adsorbate's starts, by geometry alone: 4 s on 4 vCPUs (Intel Xeon).", "relaxations with a learned potential, and not DFT, 2 runs (110 atoms): 2 to 49 s each on one shared H100.", "anneals by molecular dynamics, and relaxations with a learned potential, and not DFT, 2 runs (108 to 110 atoms): 42 to 51 s each on one shared H100.", "search for poses with the learned potential PET-MAD-S 1.6.0 and D3 (110 atoms): 1,531 s on 16 vCPUs (AMD EPYC).", "r²SCAN+rVV10 relaxation in our DFT code, with the learned potential PET-MAD choosing the steps, 14 runs (101 to 110 atoms): 36 to 606 s each on 16 vCPUs (AMD EPYC, Intel Xeon).", "r²SCAN+rVV10 single point in our DFT code, with a search for lower electronic states, 11 runs (101 to 110 atoms): 43 to 604 s each on 16 vCPUs (AMD EPYC, Intel Xeon).", "r²SCAN+rVV10 relaxation of a molecule in our DFT code, with the learned potential PET-MAD choosing the steps, 2 runs (2 to 9 atoms): 18 to 257 s each on 8 vCPUs (Intel Xeon).", "r²SCAN+rVV10 single point of a molecule in our DFT code, with a search for lower electronic states, 2 runs (2 to 9 atoms): 22 to 54 s each on 8 vCPUs (AMD EPYC, Intel Xeon).", "search for the step's paths with the learned potential PET-MAD and D3(BJ) (110 atoms): 3,612 s on 16 vCPUs (AMD EPYC).", "first guesses at the step's saddles with the learned potential PET-MAD and D3(BJ) (110 atoms): 509 s on 16 vCPUs (AMD EPYC).", "searches for saddles and their ends with a learned potential, and not DFT, 3 runs (110 atoms): 40 to 152 s each on one shared H100.", "turning groups about their bonds, with no energies: 3 s on 4 vCPUs (AMD EPYC).", "checks of the proposed structures with the learned potential PET-MAD and D3(BJ) (110 atoms): 244 s on 8 vCPUs (AMD EPYC).", "r²SCAN+rVV10 search for saddles and their ends in our DFT code, with the learned potential PET-MAD choosing the steps (110 atoms): 1,998 s on 32 vCPUs (Intel Xeon).", "rev-vdW-DF2 single point of a molecule in our DFT code, with a search for lower electronic states, 2 runs (2 to 9 atoms): 15 to 37 s each on 8 vCPUs (AMD EPYC).", "optB88-vdW single point of a molecule in our DFT code, with a search for lower electronic states, 2 runs (2 to 9 atoms): 15 to 37 s each on 8 vCPUs (AMD EPYC).", "HSE06-D3(BJ) single point of a molecule in our DFT code, with a search for lower electronic states (9 atoms): 78 s on 16 vCPUs (AMD EPYC).", "ωB97M-V single point of a molecule in our DFT code, with a search for lower electronic states (9 atoms): 125 s on 16 vCPUs (AMD EPYC).", "HSE06-D3(BJ) single point of a molecule in our DFT code, with a search for lower electronic states (2 atoms): 12 s on 8 vCPUs (AMD EPYC).", "ωB97M-V single point of a molecule in our DFT code, with a search for lower electronic states (2 atoms): 30 s on 8 vCPUs (AMD EPYC).", "rev-vdW-DF2 single point in our DFT code, with a search for lower electronic states, 2 runs (101 to 110 atoms): 30 to 113 s each on 16 vCPUs (AMD EPYC, Intel Xeon).", "optB88-vdW single point in our DFT code, with a search for lower electronic states, 2 runs (101 to 110 atoms): 28 to 185 s each on 16 vCPUs (AMD EPYC, Intel Xeon).", "HSE06-D3(BJ) single point in our DFT code, with a search for lower electronic states (101 atoms): 16 s on one H200.", "ωB97M-V single point in our DFT code, with a search for lower electronic states (101 atoms): 32 s on one H200.", "rev-vdW-DF2 single points on 4 structures in our DFT code, with a search for lower electronic states (110 atoms): 562 s on 16 vCPUs (Intel Xeon).", "optB88-vdW single points on 4 structures in our DFT code, with a search for lower electronic states (110 atoms): 772 s on 16 vCPUs (Intel Xeon).", "HSE06-D3(BJ) single points on 4 structures in our DFT code, with a search for lower electronic states (110 atoms): 3,289 s on 16 vCPUs (Intel Xeon).", "a run of our DFT code that needed more memory (108 atoms): 2,496 s on 16 vCPUs (Intel Xeon).", "ωB97M-V single points on 4 structures in our DFT code, with a search for lower electronic states (110 atoms): 11,147 s on 32 vCPUs (Intel Xeon).", "r²SCAN+rVV10 force constants by finite differences in our DFT code, 6 runs (101 to 110 atoms): 53 to 1,675 s each on 16 vCPUs (AMD EPYC, Intel Xeon).", "r²SCAN+rVV10 force constants by finite differences in our DFT code, 2 runs (2 to 9 atoms): 179 to 260 s each on 8 vCPUs (AMD EPYC, Intel Xeon).", "HSE06-D3(BJ) single point in our DFT code, with a search for lower electronic states (110 atoms): 662 s on 16 vCPUs (Intel Xeon).", "ωB97M-V single point in our DFT code, with a search for lower electronic states (110 atoms): 2,567 s on 16 vCPUs (Intel Xeon)."]}